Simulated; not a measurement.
{"formula": "Na3ScF6", "space_group": "P2_1/c", "property": "point defect", "of": {"defect": "interstitial F"}, "method": {"name": "DD-RSH-CAM supercell at one k-point, with the atoms held where r²SCAN left them after a search in PBEsol, and corrected for its size", "program": "VASP 6.6.1, with our DFT code for the band gap and the permittivities, and pydefect 0.10.1 for the correction"}, "notes": ["Charges from +1 to −1 were calculated, in a supercell of 80 atoms whose images lie 11.1 Å apart. There, at one mean-value k-point, away from Γ, VASP relaxed nine defect structures with PBEsol, and then, with r²SCAN, the best at each charge that the defect held. A relaxation stops, often at its first step in the second functional, once it is predicted to gain under 4 meV more in the first or 8 meV in the second, and that gain is counted. One that runs out of steps may have up to 50 meV left. The size correction (after Kumagai and Oba) uses a static permittivity of 7 to 67 by axis.", "Each charge's spin was chosen at a k-point that splits degenerate levels, and in PBEsol unless another came close there, so a higher one may be the true one. Only its likeliest places were calculated, so a lower one may have been missed. Only the nearest neighbours are listed, so longer bonds may be left out.", "The remaining notes are on the crystal's structure and ground state.", "The gap of a halide in r²SCAN is typically 25 to 35% too narrow, by our tests."], "caution": "Some of these results are doubtful; see the notes after them.", "structure": {"cell": {"a": 5.536, "b": 5.792, "c": 9.666, "beta": 123.73}, "sites": [["Na", "2a", 0, 0, 0], ["Na", "4e", 0.221, 0.0596, 0.7399], ["Sc", "2d", 0.5, 0, 0.5], ["F", "4e", 0.1474, 0.1792, 0.4455], ["F", "4e", 0.2483, 0.7137, 0.4198], ["F", "4e", 0.3966, 0.0682, 0.2681]], "relaxed_in": "r²SCAN", "starting_structure": "a measured one from the Crystallography Open Database"}, "values": {"host_band_gap_eV": 13.93, "stable_charges": [1, 0, -1], "transition_levels": [{"charges": "+1/0", "above_valence_band_eV": 3.1, "below_conduction_band_eV": 10.83}, {"charges": "0/-1", "above_valence_band_eV": 5.45, "below_conduction_band_eV": 8.48}]}, "ground_state": {"method": "r²SCAN", "program": "our DFT code", "energy_above_hull_meV_per_atom": 0, "magnetic_order": "none"}, "notes_on_the_results": {"notes": ["VASP then ran DD-RSH-CAM on three of the defect's structures and on the perfect cell, with the atoms held. Those are the states that were stable in r²SCAN or might become so, and the hybrid hasn't tested any other charge. The valence-band top is the perfect cell's highest level, moved by r²SCAN's step from its k-point to the true top, and the gap of 13.9 eV is DD-RSH-CAM's by our DFT code. DD-RSH-CAM's share of exact exchange falls from 100% at short range to 50% at long range, which is the inverse of the crystal's electronic permittivity, and is half way between at 0.3 Å.", "As the Fermi level rises through the gap, the defect's charge goes from +1 to 0, then −1. (+1/0) lies 3.10 eV above the valence-band top and 10.83 eV below the conduction-band bottom. (0/−1) lies 5.45 eV above the valence-band top and 8.48 eV below the conduction-band bottom.", "Counting from the valence-band top, the study from r²SCAN's energies, in HSE06's gap of 9.3 eV, has (+1/0) at 1.17 eV; (0/−1) at 2.57 eV. That puts (+1/0) 8.16 eV and (0/−1) 6.76 eV below HSE06's conduction-band bottom.", "At a charge of −1, it has 1 Sc at 2.07 Å, 3 Na at 2.17 to 2.30 Å and 3 F at 2.36 to 2.51 Å, and one F atom has moved 0.8 Å away from it. At a charge of 0, with one unpaired electron and 96% of the atoms' spin on two F, it has 1 F at 1.95 Å, 1 Sc at 2.16 Å and 2 Na at 2.18 to 2.27 Å, and one F atom has moved 1.0 Å away from it. At a charge of +1, it has 2 F at 1.70 to 1.73 Å.", "At a charge of +1, DD-RSH-CAM leaves a force of 2.2 eV/Å, net of any in the perfect cell, on an atom, so that state might gain up to some tenths of an eV by relaxing.", "In the study in r²SCAN, the last hole at a charge of +1 is bound hardly more deeply, if at all, than one that traps itself in the perfect crystal, which gains 2.26 eV with its self-interaction avoided. So it may belong or pass to the host, and that charge may not be stable. In our tests on seven alkali halides, DD-RSH-CAM's gap was within 0.45 eV of the measured one in five, and 0.8 and 1.3 eV too wide in the two fluorides. So this gap may be too wide, and levels may lie nearer one edge or both than is given."], "on_the_method": {"known_error": "This sort of defect wasn't checked systematically, but donors' levels deeper than 0.1 eV were 0.4 eV from measured ones on average, and anion vacancies' 0.2 eV."}}, "run_times": {"this_property": ["Our DFT code, r²SCAN DFPT permittivity and Born charges with their ground state (20 atoms, 36 k-points, further k-points of its own for the field's response): 10 s on 16 vCPUs (AMD EPYC).", "Our DFT code, RPA@r²SCAN dielectric matrix at one q-point with its ground state (20 atoms, 2 k-points, 1,075 empty bands, 150 eV screening cutoff): 24 s on 16 vCPUs (AMD EPYC).", "Our DFT code, DD-RSH-CAM single point (20 atoms, 24 k-points): 84 s on 16 vCPUs (Intel Xeon).", "Our DFT code, DD-RSH-CAM's screened stand-in single point with band energies (20 atoms, 24 k-points, bands at 8 k-points): 1.8 min on 16 vCPUs (AMD EPYC).", "Our DFT code, r²SCAN single point (20 atoms, 36 k-points): 8 s on 4 vCPUs (AMD EPYC).", "Our DFT code, HSE06 single point with band energies (20 atoms, 24 k-points, bands at 8 k-points): 95 s on 16 vCPUs (AMD EPYC).", "Our DFT code, r²SCAN single point with band energies (20 atoms, 72 k-points, bands at 4 k-points): 17 s on 4 vCPUs (AMD EPYC).", "Our DFT code, r²SCAN DFPT Γ-point phonons, permittivity and Born charges with their ground state (20 atoms, 36 k-points, further k-points of its own for the field's response): 33 s on 16 vCPUs (AMD EPYC).", "pydefect, finite-size charge corrections, 11 runs: 2 to 3 s each on 4 vCPUs, summing to 23 s.", "Its runs, timed or not, include those on the perfect crystal, and the semilocal search for the defect's structures."]}}